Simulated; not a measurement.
{"formula": "CrVO4", "space_group": "C2/m", "property": "lattice thermal conductivity", "of": {"temperature_K": 600}, "method": {"name": "the phonons' Boltzmann equation with three-phonon, four-phonon and isotope scattering but none by spins, and wave-like tunnelling between branches, on forces from r²SCAN+U", "program": "The DFT code, phono3py 4.13 and FourPhonon 1.3, with our own scripts for the force constants", "known_error": "In our test of r²SCAN near 300 K on 44 crystals that are bonded in three dimensions, it lay typically 13% above single crystals' measured values and 50% above polycrystals', and one in ten was off by a factor of 2. None of those was a metal or a magnet, or held hydrogen."}, "notes": ["The conductivity is a mean over directions, for the perfect lattice as it is at 0 K, whether or not that survives to this temperature.", "The force constants were fitted to the forces in 36 randomly displaced supercells, with Born charges found by perturbation theory with PBEsol+U, on the crystal as relaxed in that, with a U of 2.8 eV on Cr and 2.4 eV on V.", "The forces are those of the antiferromagnetic state that was calculated, at 0 K. Heat that the spins carry is left out, and so is their scattering of phonons. That scattering would lower the lattice's part, above all where the spins are disordered. In our test at 300 K, MnF₂, MnO and MnTe, and NiO and Fe₂O₃ with a U, came out at 0.7 to 1.4 times their measured conductivities, but Cr₂O₃ at 3.4 times.", "The strongest bonds set the cubic forces' share, which says little of a loosely held atom.", "The carriers' medians are weighted by the heat that each mode carries, and that of the free path needn't be the product of the other two. These medians follow whichever modes still carry the heat, so more scattering can raise them.", "Branches are counted from the lowest at each wavevector.", "The phonons' mesh has 250 wavevectors, and a listed mode's share of the heat is that of all its equivalent wavevectors together. The modes nearest Γ also stand for the longer waves that the mesh misses, so their shares, and those of the lowest frequencies, depend on the mesh. The four-phonon rates are sampled at random, so the lifetime and share of a mode that is scattered mostly that way can be far off.", "Tunnelling between branches is in the conductivity, and is left out of the shares of the heat and of the medians.", "An element's sites are numbered in the order in which the structure lists them.", "The heat capacity and the diffusivity too are the vibrations' alone.", "Wavevectors q are in the reciprocal axes of the conventional cell.", "The remaining notes are on the crystal's structure and ground state.", "A real form can lie above another if it is made at high pressure or temperature. DFT can also misrank two forms, as r²SCAN puts rutile above anatase, and hcp Co above bcc.", "In our tests on oxides, the gap in r²SCAN with a U missed measured ones by 0.5 eV on average, and was about as often too wide as too narrow.", "r²SCAN+U can choose the wrong magnetic order, or give one to a crystal that really has none."], "values": {"conductivity_W_per_m_K": 4.6, "conductivity_by_axis_W_per_m_K": {"a": 4.6, "b": 4.1, "c": 4.8}, "principal_conductivities_W_per_m_K": [4.1, 4.5, 5.1], "isotopically_pure_conductivity_W_per_m_K": 4.6, "conductivity_in_100_nm_grains_W_per_m_K": 3.5, "conductivity_by_axis_within_one_100_nm_grain_W_per_m_K": {"a": 3.5, "b": 3.2, "c": 3.7}, "frequency_below_which_heat_is_carried_in_100_nm_grains_cm-1": {"50%": 84, "90%": 333}, "percent_of_heat_by_the_lowest_three_branches_in_100_nm_grains": 59, "lattice_thermal_diffusivity_mm2_per_s": 1.4, "isochoric_heat_capacity_MJ_per_m3_K": 3.17, "heat_carriers": {"median_free_path_nm": 32, "median_speed_km_per_s": 3.7, "median_lifetime_ps": 7.0, "percent_of_heat_capacity_that_carries_half_the_heat": 0.44}, "frequency_below_which_heat_is_carried_cm-1": {"50%": 70, "90%": 266}, "percent_of_heat_by_frequency_cm-1": {"0 to 50": 26, "50 to 100": 44, "100 to 150": 8, "150 to 200": 7, "200 to 250": 5, "250 to 300": 2, "300 to 350": 2, "350 to 400": 2, "over 400": 5}, "percent_of_heat_by_branch": {"1": 33, "2": 24, "3": 13, "4": 2, "5": 1, "6": 1, "7 to 72": 25}, "modes_that_carry_the_most_heat": [{"branch": 1, "at": "q = (1/5, 0, 0)", "equivalent_wavevectors": 2, "frequency_cm-1": 27, "speed_km_per_s": 4.3, "lifetime_ps": 59, "percent_of_heat": 5.2}, {"branch": 2, "at": "q = (1/5, 1/5, 0)", "equivalent_wavevectors": 4, "frequency_cm-1": 37, "speed_km_per_s": 3.6, "lifetime_ps": 28, "percent_of_heat": 3.2}, {"branch": 3, "at": "q = (1/5, 0, 0)", "equivalent_wavevectors": 2, "frequency_cm-1": 52, "speed_km_per_s": 7.3, "lifetime_ps": 13, "percent_of_heat": 3.1}, {"branch": 3, "at": "q = (1/5, 0, −1/5)", "equivalent_wavevectors": 2, "frequency_cm-1": 84, "speed_km_per_s": 7.6, "lifetime_ps": 8.1, "percent_of_heat": 3.1}, {"branch": 3, "at": "q = (0, 1/5, 0)", "equivalent_wavevectors": 2, "frequency_cm-1": 57, "speed_km_per_s": 7.3, "lifetime_ps": 11, "percent_of_heat": 3.1}, {"branch": 1, "at": "q = (1/5, 1/5, 0)", "equivalent_wavevectors": 4, "frequency_cm-1": 37, "speed_km_per_s": 3.7, "lifetime_ps": 22, "percent_of_heat": 2.8}, {"branch": 1, "at": "q = (0, 0, 1/5)", "equivalent_wavevectors": 2, "frequency_cm-1": 34, "speed_km_per_s": 3.4, "lifetime_ps": 30, "percent_of_heat": 2.4}, {"branch": 1, "at": "q = (0, 1/5, 1/5)", "equivalent_wavevectors": 4, "frequency_cm-1": 51, "speed_km_per_s": 4.4, "lifetime_ps": 11, "percent_of_heat": 2.2}], "heat_capacity_weighted_anharmonic_linewidth_percent_of_frequency": 3.2, "cubic_forces_at_classical_thermal_displacements_percent_of_harmonic": 19, "four_phonon_percent_of_heat_carrying_phonons_scattering": 17, "tunnelling_percent_of_conductivity": 17}, "structure": {"cell": {"a": 9.802, "b": 8.846, "c": 6.821, "beta": 107.36}, "sites": [["Cr", "4g", 0, 0.1796, 0], ["Cr", "4i", 0.2024, 0, 0.3575], ["V", "4h", 0, 0.2514, 0.5], ["V", "4i", 0.2743, 0, 0.8986], ["O", "4i", 0.1395, 0, 0.0408], ["O", "4i", 0.2069, 0, 0.6401], ["O", "8j", 0.0456, 0.153, 0.2996], ["O", "8j", 0.1347, 0.3402, 0.0274], ["O", "8j", 0.1447, 0.3535, 0.6107]], "relaxed_in": "r²SCAN+U (U = 1 eV on Cr and 1 eV on V)", "starting_structure": "a measured one from the Crystallography Open Database"}, "ground_state": {"method": "r²SCAN+U", "program": "dft", "energy_above_hull_meV_per_atom": 12, "magnetic_order": "antiferromagnetic"}, "notes_on_the_results": {"notes": ["The direction of the lowest principal value lies along b.", "The conductivity would be 29% higher without four-phonon scattering, and unchanged in the relaxation-time approximation.", "Our own correction for the longest sound waves, which phono3py's mesh samples poorly, gives 15% of the conductivity.", "The grains' walls are taken to scatter every phonon. The conductivity in grains includes 0.79 W/(m K) of tunnelling, which was calculated again with the walls' scattering added to the modes' widths. The values by axis within one grain include tunnelling.", "Tunnelling isn't calculated again for the mean values without four-phonon scattering and with one isotope of each element, but is held at 0.79 W/(m K).", "By the fitted force constants, the lowest optical mode at Γ is 84 cm⁻¹, with 69% of its kinetic energy on O (31% on O5 and 17% on O4) and 27% on Cr (15% on Cr2 and 12% on Cr1); and the lowest mode of the waves that double the cell, at q = (1/2, 1/2, 0), is 72 cm⁻¹, moving the atoms mostly along c, with 40% of its kinetic energy on O (11% on O4 and 11% on O3), 31% on Cr (16% on Cr1 and 15% on Cr2) and 29% on V (16% on V1 and 13% on V2). A mode can be low because its atoms are heavy, so these shares needn't show which atom is held most loosely.", "A separate calculation of its harmonic spectrum, by frozen waves, found no imaginary mode at its own wavevectors.", "The remaining notes are on the crystal's structure and ground state.", "The crystal lies 12 meV per atom above another structure of this formula, a measured one (COD 1537316) in space group Cmcm."]}, "run_times": {"this_property": ["Drawing of randomly displaced supercells: 4 s on 4 vCPUs (Intel Xeon).", "r²SCAN+U single point, 3 runs (spin-polarised): from 4 s (240 atoms, 1 k-point) to 5 s (240 atoms, 2 k-points) on one H100 GPU, summing to 13 s.", "r²SCAN+U single point, 31 runs (spin-polarised): from 33 s (144 atoms, 2 k-points) to 5.4 min (240 atoms, 6 k-points) on 16 vCPUs, summing to 55 min.", "r²SCAN+U single point, 6 runs (spin-polarised): from 65 s to 8.2 min (both of those: 144 atoms, 2 k-points) on 4 vCPUs, summing to 24 min.", "PBEsol+U single point, 2 runs (48 atoms, spin-polarised): 23 s (24 k-points) and 36 s (72 k-points) on 16 vCPUs (AMD EPYC).", "PBEsol+U relaxation (48 atoms, 24 k-points, spin-polarised, 5 steps): 28 s on 16 vCPUs (AMD EPYC).", "PBEsol+U single point with band energies, 3 runs (48 atoms, 72 k-points, spin-polarised): from 57 s (bands at 27 k-points) to 90 s (bands at 53 k-points) on 16 vCPUs (AMD EPYC), summing to 3.6 min.", "PBEsol+U DFPT permittivity and Born charges with their ground state (48 atoms, 30 k-points, 48-point k-mesh for the field's response in a reduced basis, spin-polarised): 17 min on 32 vCPUs (AMD EPYC).", "phono3py and FourPhonon, phonon Boltzmann transport with three-phonon scattering and randomly sampled four-phonon processes, after a fit of force constants to given forces (24 atoms, 250 three-phonon q-points): 12 min on 16 vCPUs (AMD EPYC).", "Together these used 30 vCPU-hours and 13 s of an H100."]}}